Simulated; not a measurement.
{"formula": "YScPdAu", "space_group": "F-43m", "property": "optical response and colour of a metal", "method": {"name": "r²SCAN", "program": "dft", "known_error": "In our tests on 21 metals, its reflectance near 633 nm missed the measured one by 4 percentage points in the median, but by 19 to 28 in copper, TiN and AuAl₂, and in an earlier test by 38 in VN."}, "notes": ["The spectrum is that of independent particles, without local fields or spin–orbit coupling. The free electrons' damping isn't calculated, but taken as 0.1 eV. The transitions between bands are smeared by 0.1 eV, and their lifetimes, which would smooth peaks and dips, are left out.", "A reflectance is a flat surface's at normal incidence, and the colour is that of its mirror reflection in daylight. They and ε are means over polarisations. The film is free-standing and has that mean ε, and the sunlight is AM1.5G. The sphere is far smaller than the wavelength, and a value for a range is a mean over photon energy. The dip is the lowest clear local minimum from 390 to 750 nm, and its place is only rough.", "r²SCAN puts the filled d bands of Au too high, so any transitions from them begin too low, in a true metal by some tenths of an eV.", "The lowest plasmon is taken as the first energy at which ε₁ rises through zero with an ε₂ under 2, or under 5 if that zero is sharp. The strongest peak of energy loss can lie far higher. Over 8 eV ε₁ often grazes zero, so the plasmon can be many eV wide, and another zero could have counted. Its energy hasn't been tested against measurement."], "structure": {"cell": {"a": 6.897}, "sites": [["Y", "4a", 0, 0, 0], ["Sc", "4b", 0.5, 0.5, 0.5], ["Pd", "4c", 0.25, 0.25, 0.25], ["Au", "4d", 0.75, 0.75, 0.75]], "relaxed_in": "r²SCAN", "starting_structure": "a calculated one from the Alexandria database"}, "values": {"unscreened_plasma_energy_of_free_electrons_eV": 6.02, "lowest_plasmon_eV": 11.97, "interband_onset_eV": null, "reflectance_percent": {"450 nm": 24, "550 nm": 50, "633 nm": 57, "650 nm": 58}, "permittivity_at_633_nm": {"ε1": -5.5, "ε2": 8.0}, "dip_in_reflectance": {"wavelength_nm": 400, "reflectance_percent": 19}, "interband_ε2": {"0.5 eV": 26, "0.75 eV": 15, "1 eV": 9.3, "1.25 eV": 6.0, "1.5 eV": 6.9, "2 eV": 7.2, "3 eV": 3.8, "5 eV": 9.3}, "plasmonic_quality_−ε1/ε2_at_633_nm": 0.69, "colour_CIELAB": {"L*": 75, "a*": 0, "b*": 32, "C*": 32}, "sunlight_absorbed_by_an_opaque_piece_percent": 39, "daylight_through_a_10_nm_film_percent": 55, "absorption_of_a_small_sphere_in_water_um2_per_um3": {"400 to 700 nm": 32, "700 to 1350 nm": 8.3}, "mean_interband_ε2_from_800_to_2500_nm": 11}, "ground_state": {"method": "r²SCAN", "program": "dft", "energy_above_hull_meV_per_atom": 78, "magnetic_order": "none"}, "notes_on_the_results": {"notes": ["The mean ε₁ first rises through zero at 2.56 eV, but with an ε₂ of 4.0 that is too damped to count as a plasmon. With such a loss a zero counts only if its width is under a fifth of its energy, and this one's width is 0.70 eV. The lowest zero that is sharp, or has little loss, is the plasmon at 11.97 eV.", "Up to 8 eV, the mean ε₂ of the transitions between bands has local peaks of 9.4 at 1.7 eV and 11 at 4.2 eV. It is already over 1 at 0.3 eV, the lowest energy that is looked at, so no onset is given. A clear window, in which it stays under 1 just above the plasmon, is looked for only where the plasmon lies under 5 eV.", "Between 0.5 and 5 eV, a small sphere of it in water absorbs with its most prominent peak at 2.38 eV, where its cross-section for each volume is 50 μm² per μm³ and ε is −2.0 + 4.6i. The sphere's plasmon needs ε₁ near −3.5 and a small ε₂."]}, "run_times": {"this_property": ["r²SCAN single point with independent-particle optics (4 atoms, 9×9×9 k-mesh, 71 bands, k·p interpolation between the k-points): 14 s on 4 vCPUs (AMD EPYC)."]}}